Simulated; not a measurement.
{"formula": "ZnMoF5", "space_group": "P2_1/c", "property": "refractive index and optical absorption", "method": {"name": "r²SCAN+U by independent particles, moved to HSE06's gap, without excitons, local fields, phonons or spin–orbit coupling", "program": "dft", "known_error": "We have no test on magnets, and in our tests on 54 other crystals with direct gaps over 1.2 eV, it missed the refractive index measured below the gap by 3% on average."}, "notes": ["In a magnet one shift for all transitions is crude, and those within an ion's own shell, which colour many such crystals, are missing.", "The onsets share the error of HSE06's gap. In our one test on a magnet of a 4d or 5d metal HSE06's gap was about 2 eV wider than the measured one, and in 44 magnetic insulators of 3d metals it missed by 0.7 eV on average.", "The remaining notes are on the crystal's structure and ground state.", "The gap in r²SCAN+U may be too narrow, but a U on Mo or W can also open a gap in a crystal that is really a metal.", "r²SCAN+U can choose the wrong magnetic order, or give one to a crystal that really has none."], "caution": "The crystal's structure or ground state is in some doubt; see the notes after the results.", "structure": {"cell": {"a": 5.079, "b": 10.223, "c": 7.736, "beta": 108.08}, "sites": [["Zn", "4e", -0.0124, -0.0011, 0.2832], ["Mo", "4e", 0.4074, 0.2417, 0.1341], ["F", "4e", 0.0778, 0.118, 0.1111], ["F", "4e", 0.1572, 0.1026, 0.5149], ["F", "4e", 0.2439, 0.6428, 0.8222], ["F", "4e", 0.3641, 0.5838, 0.2507], ["F", "4e", 0.3768, 0.1751, 0.874]], "relaxed_in": "r²SCAN+U (U = 2.7 eV on Mo)", "starting_structure": "a calculated one from the Alexandria database"}, "values": {"refractive_index_at_long_wavelengths": 1.57, "electronic_permittivity": 2.47, "refractive_index_at_589_nm": 1.59, "refractive_index_at_589_nm_by_polarisation": {"at 31° from c": 1.58, "at 12° from a": 1.59, "along b": 1.6}, "birefringence_at_long_wavelengths": 0.018, "birefringence_at_589_nm": 0.017, "abbe_number": 52, "onset_of_direct_absorption_at_1_per_μm_eV": 4.57, "onset_above_band_gap_eV": 0.78, "onset_of_direct_absorption_at_10_per_μm_eV": 7.36, "direct_absorption_at_589_nm_per_μm": 0, "efficiency_of_an_ideal_solar_cell_0.5_μm_thick_by_direct_absorption_percent": 0.0}, "ground_state": {"method": "r²SCAN+U", "program": "dft", "energy_above_hull_meV_per_atom": 67, "magnetic_order": "ferromagnetic", "kind_of_order_is_decided_in_this_method": false}, "notes_on_the_results": {"notes": ["Every transition is moved up by 0.24 eV, which makes the least direct gap 3.79 eV, as in HSE06. That is also its band gap.", "The transition across r²SCAN+U's least direct gap, at Γ, is forbidden or nearly so: its Kane energy 2|p|²/m is under 0.01 eV. No transition at that point up to 3.0 eV higher has a mean Kane energy of 1 eV.", "Direct absorption that is under 1 per μm, but can still matter in a thick piece, begins at the least direct gap of 3.79 eV.", "Some polarisation reaches 1 per μm at 4.44 eV, and at 4.93 eV all of them do, a spread of 0.49 eV. The first polarisation lies at 6° from c and the last along b, 90° apart.", "Up to 11 eV, the mean ε₂, smoothed by 0.1 eV, has peaks of 0.19 at 4.9 eV and 2.5 at 9.2 eV.", "The remaining notes are on the crystal's structure and ground state.", "The magnetic order is undecided, since the lowest states are too close to rank with confidence.", "The gap depends on the order: in r²SCAN+U and on the same k-points, another state, with opposed spins and no net moment, has a gap that is 0.12 eV wider."]}, "run_times": {"this_property": ["HSE06 single point with band energies (28 atoms, 20 k-points, bands at 8 k-points, spin-polarised): 71 s on 16 vCPUs (AMD EPYC).", "PBEsol+U single point (28 atoms, 6 k-points, spin-polarised): 11 s on 4 vCPUs (AMD EPYC).", "HSE06 single point (28 atoms, 20 k-points, spin-polarised): 31 s on 16 vCPUs (AMD EPYC).", "r²SCAN+U single point with independent-particle optics (28 atoms, 96 k-points, 48-point k-mesh for the optics, 231 bands, k·p interpolation between the k-points, spin-polarised): 88 s on 16 vCPUs (AMD EPYC).", "r²SCAN+U single point with independent-particle optics (28 atoms, 96 k-points, 1 k-point for the optics, 68 empty bands, spin-polarised): 75 s on 16 vCPUs (AMD EPYC).", "Together these used 71 vCPU-minutes."]}}